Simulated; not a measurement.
{"formula": "K2Co(SeO3)2", "space_group": "C2/m", "property": "magnetic ground state among collinear orders", "method": {"name": "r²SCAN+U (U = 2.3 eV on Co)", "program": "dft", "known_error": "On oxides and halides with a U in our tests, it told rightly whether a magnet has a net moment or is an antiferromagnet in 158 of 184, missed measured ordered moments by 0.3 μB on average, and gave an order to 10 of 11 that really have none. Its competing phases and elements may have used one too. Put on one zero, their energies agreed within 0.13 meV per atom in nine of ten, but about one magnetic run in fifty ended in another state."}, "notes": ["The moments are spins alone, and a site's is that within a sphere whose radius is about 0.4 of its atom's shortest bond.", "In our tests on oxides, the gap in r²SCAN with a U missed measured ones by 0.5 eV on average, and was about as often too wide as too narrow.", "The nearest spins form triangles, whose three spins can't all be opposed. So a non-collinear order, which this search leaves out, may be lower."], "caution": "Some of these results are doubtful; see the notes after them.", "structure": {"cell": {"a": 9.587, "b": 5.515, "c": 6.942, "beta": 117.13}, "sites": [["K", "4i", 0.1939, 0, 0.5824], ["Co", "2a", 0, 0, 0], ["Se", "4i", 0.3696, 0, 0.107], ["O", "4i", 0.2496, 0, 0.2266], ["O", "8j", 0.0104, 0.2579, 0.7785]], "relaxed_in": "r²SCAN+U (U = 2.3 eV on Co)", "starting_structure": "a calculated one from the Materials Project"}, "values": {"magnetic_order": "antiferromagnetic", "kind_of_order_is_decided_in_this_method": true, "net_moment_μB_per_formula_unit": 0.0, "site_moments_μB": {"Co": [2.65, -2.65]}, "list_of_orders": [{"order": "the ground state's order (spins opposed in 2/3 of the Co–Co pairs at 5.53 Å, all at 6.94 Å and half at 6.96 Å)", "energy_meV_per_magnetic_atom": -5.4}, {"order": "spins opposed in 2/3 of the Co–Co pairs at 5.53 Å, none at 6.94 Å and half at 6.96 Å", "energy_meV_per_magnetic_atom": -5.3}, {"order": "spins opposed in 2/3 of the Co–Co pairs at 5.53 Å, none at 6.94 Å and all at 6.96 Å", "energy_meV_per_magnetic_atom": -5.2}, {"order": "spins opposed in 2/3 of the Co–Co pairs at 5.53 Å, all at 6.94 Å and none at 6.96 Å", "energy_meV_per_magnetic_atom": -5.2}, {"order": "parallel spins", "energy_meV_per_magnetic_atom": 0}]}, "ground_state": {"method": "r²SCAN+U", "program": "dft", "energy_above_hull_meV_per_atom": 0}, "notes_on_the_results": {"notes": ["By their coarse meshes of k-points, the list's energies can be several meV off.", "The crystal's structure is within 0.1 Å of space group R-3m.", "Spins are opposed in 2/3 of the Co–Co pairs at 5.53 Å and in all at 6.94 Å. The spins form alternating (−1 1 1) layers, 4.2 Å apart.", "This is the lowest state found from seven collinear starts. The list's distances and energies, per Co, are from rougher runs with fewer k-points, on the structure relaxed from parallel spins. With the two compared states relaxed and with the full k-points, this state lies 5.4 meV per Co below parallel spins. The list leaves out further states, from −0.1 up.", "The electrons with a U may settle in several states, and this is the lowest that a search found in this cell. The orbitals with a U have less symmetry than the starting structure, and the atoms were free to follow."]}}